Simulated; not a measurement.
{"formula": "SrMnC", "space_group": "P4/nmm", "property": "plasma frequency and Fermi velocity", "method": {"name": "r²SCAN+rVV10", "program": "The DFT code and BoltzTraP2 26.3.1", "known_error": "In our tests on 28 metals, its plasma frequencies missed the measured ones by 13% in the median and were mostly too high, most of all in the magnets Fe and FeSn, at 1.7 and 2.6 times the measured."}, "notes": ["BoltzTraP2 interpolated the bands from 630 irreducible k-points. The sums over the Fermi surface are at 300 K, without spin–orbit coupling. The plasma frequency is Drude's, unscreened. All electrons are taken to have one mean free path λ, which isn't calculated. Correlations that make electrons heavier are left out.", "These are the figures of the magnetic order that is given, and can change much with that order.", "The remaining notes are on the crystal's structure and ground state.", "r²SCAN+rVV10 can give a metal moments that are too large, or that the real one lacks, and can choose the wrong order."], "values": {"plasma_frequency_eV": 2.21, "rms_fermi_velocity_1e5_m_per_s": 3.83, "resistivity_times_mean_free_path_1e-16_ohm_m2": 39.5, "lowest_plasma_frequency_eV": 0.46, "highest_plasma_frequency_eV": 2.69, "resistivity_times_mean_free_path_along_best_axis_1e-16_ohm_m2": 26.9, "resistivity_times_mean_free_path_along_worst_axis_1e-16_ohm_m2": 609}, "structure": {"origin_choice": 2, "cell": {"a": 3.482, "c": 9.015}, "sites": [["Sr", "2c", 0.25, 0.25, 0.2975], ["Mn", "2a", 0.75, 0.25, 0], ["C", "2c", 0.25, 0.25, 0.8884]], "relaxed_in": "r²SCAN+rVV10", "starting_structure": "a calculated one from the Alexandria database"}, "ground_state": {"method": "r²SCAN+rVV10", "program": "dft", "energy_above_hull_meV_per_atom": 47, "magnetic_order": "antiferromagnetic"}, "notes_on_the_results": {"notes": ["The plasma frequency is 2.69 eV in the ab plane and 0.46 along c, with a root mean square of 2.21. On their own k-mesh, these sums have 0.23 states per eV and atom at the Fermi level.", "The resistivity times λ is 26.9 × 10⁻¹⁶ Ω m² in the ab plane and 609 along c, with a harmonic mean of 39.5."]}, "run_times": {"this_property": ["r²SCAN+rVV10 single point with band energies, 7 runs (12 atoms, 392 k-points, spin-polarised): from 18 s (bands at 56 k-points) to 58 s (bands at 630 k-points) on 16 vCPUs (AMD EPYC), summing to 4.5 min.", "BoltzTraP2, band interpolation and Boltzmann transport, 4 runs (12 atoms, 14 bands): from 3 s (56 irreducible k-points) to 7 s (630 irreducible k-points) on 4 vCPUs (AMD EPYC), summing to 18 s.", "Together these used 73 vCPU-minutes."]}}